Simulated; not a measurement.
{"material": "Cu₉Al₄ with Sb on 5 of 16 Al sites", "family": "alloyed compounds of solder joints and wire bonds", "design": {"compound": "Cu9Al4", "pad_additive": "none", "pad_percent": 10, "solder_additive": "Sb", "solder_percent": 30}, "formula": "Cu36Al11Sb5", "started_from": "a structure of the plain compound from a list of calculated crystals, which a learned potential may have relaxed", "space_group_of_that_start": "P-43m", "method": "r²SCAN, at 0 K, with the cell and atoms relaxed and without spin–orbit coupling", "check_against_measurements": {"summary": "For plain compounds the change of volume passed its check against diffraction, where differences between two missed by 1.6 percentage points (root mean square, 106 crystals), or 2.1 for those of Fe and Co (19). So did an additive's effect on it in alloys without Fe or Co, missing by 0.8 in 10 series. The heat was compared with calorimetry on 52 crystals, and on 11 additions, whose effects it missed by 3.7 kJ for each mole of atoms, against a bar of 2.5, and the energy above rivals is unchecked.", "properties": {"change of volume": {"bar": "missed, with an error in an additive's effect of 1.01 percentage points in alloys with Fe or Co, the only ones that missed, against a bar of 1 and 1.7 for predicting no change", "least_change_taken_as_resolved": "2.2 percentage points"}, "heat of reaction": {"bar": "missed, with an error in a change of 11 kJ for each mole of atoms, against a bar of 8 and 27 for predicting no change", "least_change_taken_as_resolved": "11.1 kJ/mol of atoms"}}}, "warnings": "The compound is in the lowest of the ordered structures that were tried, which isn't always the one that is known, and it may form only when hot or under pressure. Most measured compounds of Cu, Ni, Fe and Co give out more heat than is calculated, so a positive heat needn't mean that one doesn't form. The rivals are the elements and a list of binary compounds, calculated in the same way, with no solid solutions or ternary compounds. Phonons aren't tested.", "volume_change_on_forming_from_the_solid_elements_percent": -6.67, "heat_of_formation_kJ_per_mole_of_atoms": -7.59, "energy_above_its_rivals_kJ_per_mole_of_atoms": 8.9, "rivals_lowest_mixture_by_shares_of_the_atoms": {"Cu": 0.058, "Sb": 0.096, "Cu3Al": 0.846}, "largest_move_of_an_atom_on_relaxing_angstrom": 0.68, "largest_strain_of_the_cells_shape_percent": 1.5, "passes_the_test_of_stability": false, "test_of_stability": "On relaxing, no atom moves by over 0.6 Å and the cell's shape strains by at most 12%. The crystal also lies at most 5 kJ for each mole of atoms above its rivals, or, if the compound without additives already lies above its own rivals, at most 5 kJ more than that.", "volume_cubic_angstrom_per_atom": 13.369, "density_g_per_cm3": 7.627, "structure_before_relaxing": {"cell_angstrom": [[8.8535, 0.0, 0.0], [0.0, 8.8535, 0.0], [0.0, 0.0, 8.8535]], "symbols": ["Al", "Al", "Al", "Sb", "Al", "Al", "Al", "Al", "Sb", "Al", "Al", "Al", "Al", "Sb", "Sb", "Sb", "Cu", "Cu", "Cu", "Cu", "Cu", "Cu", "Cu", "Cu", "Cu", "Cu", "Cu", "Cu", "Cu", "Cu", "Cu", "Cu", "Cu", "Cu", "Cu", "Cu", "Cu", "Cu", "Cu", "Cu", "Cu", "Cu", "Cu", "Cu", "Cu", "Cu", "Cu", "Cu", "Cu", "Cu", "Cu", "Cu"], "fractional_positions": [[0.12504, 0.12504, 0.12504], [0.87496, 0.12504, 0.87496], [0.87496, 0.87496, 0.12504], [0.12504, 0.87496, 0.87496], [0.811, 0.46786, 0.189], [0.46786, 0.811, 0.189], [0.811, 0.53214, 0.811], [0.53214, 0.811, 0.811], [0.189, 0.811, 0.46786], [0.811, 0.189, 0.46786], [0.53214, 0.189, 0.189], [0.46786, 0.189, 0.811], [0.189, 0.46786, 0.811], [0.189, 0.53214, 0.189], [0.811, 0.811, 0.53214], [0.189, 0.189, 0.53214], [0.32449, 0.67551, 0.67551], [0.64387, 0.0, 0.0], [0.0, 0.0, 0.35613], [0.0, 0.0, 0.64387], [0.0, 0.64387, 0.0], [0.0, 0.35613, 0.0], [0.85351, 0.5, 0.5], [0.14649, 0.5, 0.5], [0.5, 0.5, 0.85351], [0.5, 0.5, 0.14649], [0.35613, 0.0, 0.0], [0.5, 0.85351, 0.5], [0.31906, 0.31906, 0.02731], [0.68094, 0.02731, 0.68094], [0.68094, 0.97269, 0.31906], [0.97269, 0.68094, 0.31906], [0.02731, 0.68094, 0.68094], [0.31906, 0.68094, 0.97269], [0.68094, 0.31906, 0.97269], [0.02731, 0.31906, 0.31906], [0.31906, 0.02731, 0.31906], [0.97269, 0.31906, 0.68094], [0.31906, 0.97269, 0.68094], [0.68094, 0.68094, 0.02731], [0.67551, 0.67551, 0.32449], [0.67551, 0.32449, 0.67551], [0.32449, 0.32449, 0.32449], [0.83104, 0.16896, 0.16896], [0.16896, 0.16896, 0.83104], [0.16896, 0.83104, 0.16896], [0.83104, 0.83104, 0.83104], [0.60589, 0.39411, 0.39411], [0.39411, 0.39411, 0.60589], [0.39411, 0.60589, 0.39411], [0.60589, 0.60589, 0.60589], [0.5, 0.14649, 0.5]]}, "structure_after_relaxing": {"cell_angstrom": [[8.8981, -0.0267, -0.0663], [-0.0268, 8.8524, 0.0987], [-0.0666, 0.0988, 8.8274]], "symbols": ["Al", "Al", "Al", "Sb", "Al", "Al", "Al", "Al", "Sb", "Al", "Al", "Al", "Al", "Sb", "Sb", "Sb", "Cu", "Cu", "Cu", "Cu", "Cu", "Cu", "Cu", "Cu", "Cu", "Cu", "Cu", "Cu", "Cu", "Cu", "Cu", "Cu", "Cu", "Cu", "Cu", "Cu", "Cu", "Cu", "Cu", "Cu", "Cu", "Cu", "Cu", "Cu", "Cu", "Cu", "Cu", "Cu", "Cu", "Cu", "Cu", "Cu"], "fractional_positions": [[0.11018, 0.12951, 0.11734], [0.85942, 0.13477, 0.88253], [0.87122, 0.88551, 0.1298], [0.1311, 0.85863, 0.85057], [0.79146, 0.45698, 0.18918], [0.47331, 0.82872, 0.20394], [0.78071, 0.52859, 0.82911], [0.55925, 0.78734, 0.79269], [0.20466, 0.80469, 0.45343], [0.79689, 0.20987, 0.45264], [0.55031, 0.1935, 0.20519], [0.46427, 0.19841, 0.80808], [0.21804, 0.43921, 0.80933], [0.19915, 0.52985, 0.15473], [0.82326, 0.79535, 0.54291], [0.19233, 0.19014, 0.53616], [0.33012, 0.66508, 0.68348], [0.6365, 0.00049, 0.00092], [-0.00893, 0.01789, 0.35551], [-0.05106, 0.04849, 0.64292], [-0.04473, 0.64664, 0.01342], [-0.01286, 0.36273, -0.011], [0.85526, 0.49015, 0.49195], [0.14835, 0.4982, 0.50696], [0.49716, 0.4954, 0.8529], [0.50845, 0.4935, 0.14249], [0.35347, 0.00704, 0.00575], [0.51132, 0.84889, 0.49798], [0.33725, 0.28953, 0.03321], [0.66427, 0.0317, 0.69309], [0.68892, 0.97574, 0.32267], [0.97001, 0.66208, 0.29756], [0.01964, 0.61576, 0.72212], [0.36791, 0.70934, 0.97665], [0.66473, 0.30819, 0.97635], [0.02096, 0.33475, 0.30938], [0.32159, 0.04624, 0.29263], [0.96619, 0.33536, 0.69922], [0.36565, 0.96873, 0.6956], [0.66911, 0.69654, 0.03722], [0.67475, 0.67338, 0.32082], [0.67747, 0.3205, 0.67688], [0.33514, 0.33021, 0.32278], [0.83526, 0.16947, 0.16464], [0.1606, 0.16171, 0.83851], [0.15975, 0.845, 0.15374], [0.82905, 0.8422, 0.8442], [0.60059, 0.40192, 0.39867], [0.40485, 0.39817, 0.59888], [0.40487, 0.602, 0.39157], [0.60546, 0.59141, 0.60045], [0.50739, 0.14453, 0.49224]]}, "additives_sites": "One ordered arrangement, the lowest that the learned potential PET-MAD found on relaxing candidates. It also gave the starting volume.", "unused_percentage": "Where the design's additive is \"none\", nothing is added, and the percentage beside it has no effect.", "run_times": ["search of arrangements with the learned potential PET-MAD (52 atoms): 197 s on 16 vCPUs (AMD EPYC).", "r²SCAN relaxation of the cell (52 atoms): 4,868 s on 16 vCPUs (AMD EPYC).", "r²SCAN relaxation of the cell (52 atoms): 4,900 s on 60 vCPUs (AMD EPYC).", "r²SCAN bands in the DFT code (52 atoms): 462 s on 60 vCPUs (AMD EPYC)."]}